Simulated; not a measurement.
{"formula": "CaV2O6", "space_group": "C2/m", "property": "relaxed structure and ground state", "method": {"name": "optB86b-vdW", "program": "VASP 6.6.1", "in_general": "The crystal is relaxed with density functional theory in VASP, a plane-wave PAW code, using optB86b-vdW, a nonlocal van der Waals functional, with spin. DFT starts from a learned potential's guess (PET-MAD or PET-OMat) where that lies near the starting structure, and from the starting structure too where the guess goes far. A few collinear magnetic orders are tried wherever a moment survives, and the relaxation keeps the starting symmetry unless such an order lowers it. All this is at 0 K, for perfectly ordered crystals, without zero-point energy, spin–orbit coupling or a Hubbard U. VASP gives the energies, forces and stresses, and our own optimiser moves the atoms and the cell, with the stress corrected for the finite cutoff."}, "structure": {"cell": {"a": 9.886, "b": 3.642, "c": 7.139, "beta": 104.67}, "sites": [["Ca", "2a", 0, 0, 0], ["V", "4i", 0.2284, 0, 0.6683], ["O", "4i", 0.0759, 0, 0.7183], ["O", "4i", 0.255, 0, 0.3996], ["O", "4i", 0.3534, 0, 0.8788]], "relaxed_in": "optB86b-vdW", "starting_structure": "a calculated one from the Materials Project", "before_relaxation": {"space_group": "C2/m", "cell": {"a": 10.053, "b": 3.643, "c": 7.138, "beta": 104.05}, "sites": [["Ca", "2a", 0, 0, 0], ["V", "4i", 0.2327, 0, 0.6695], ["O", "4i", 0.0832, 0, 0.723], ["O", "4i", 0.2498, 0, 0.3978], ["O", "4i", 0.3567, 0, 0.8769]]}}, "values": {"volume_Å3_per_atom": 13.81, "density_g_per_cm3": 3.18, "formation_energy_eV_per_atom": -2.757, "band_gap_eV": 2.75, "least_direct_gap_eV": 2.75, "magnetic_order": "none"}, "notes_on_the_results": {"notes": ["Relaxed CaV₂O₆: space group C2/m, 9 atoms in the primitive cell, 13.81 Å³ per atom, 3.18 g/cm³", "Neighbours: Ca has 6 O (2 at 2.32 and 4 at 2.35 Å) [CaO₆ octahedron, angles 79 to 101°]. V has 5 O (2 at 1.64 to 1.69 and 3 at 1.90 to 2.00 Å, the nearest two 108° apart). O1 has 1 V at 1.64 Å and 1 Ca at 2.32 Å. O2 has 3 V (2 at 1.90 and 1 at 2.00 Å). O3 has 1 V at 1.69 Å and 2 Ca at 2.35 Å. The shortest V–V distance is 3.13 Å, Ca–V 3.59 Å and Ca–Ca 3.64 Å.", "DFT ends in this structure both from the starting structure and from a learned potential's guess.", "Formation energy: −2.757 eV per atom, from fcc Ca (space group Fm-3m), bcc V (space group Im-3m) and O₂ molecules.", "Magnetism: no moments survive from a start with parallel spins.", "Band gap (optB86b-vdW): 2.75 eV, direct, at the zone-boundary point k = (1, 0, 0). Here k is in the reciprocal axes of the conventional cell."]}, "run_times": {"this_calculation": ["VASP, optB86b-vdW single point, 3 runs (9 atoms): from 57 s (36 k-points, spin-polarised, light settings) to 97 s (192 k-points) on 16 vCPUs, summing to 3.9 min.", "The learned potential PET-OMat, finite-difference Hessian to precondition DFT's relaxation, 3 runs (9 atoms): 9 to 10 s each on 4 vCPUs, summing to 28 s.", "VASP, optB86b-vdW relaxation, 3 runs (9 atoms): from 96 s (50 k-points, 3 steps) to 4.3 min (36 k-points, 11 steps) on 16 vCPUs (Intel Xeon), summing to 9.1 min.", "VASP, optB86b-vdW single point with band energies (9 atoms, 100 k-points, bands at 166 k-points): 2.1 min on 16 vCPUs (Intel Xeon).", "Together these used 4.1 vCPU-hours."]}}